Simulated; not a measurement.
{"formula": "Ba6Ca2Ru3TaO18", "space_group": "P3m1", "property": "Mössbauer parameters", "of": {"nucleus": "99Ru"}, "method": {"name": "r²SCAN", "program": "dft", "known_error": "In our tests its isomer shifts missed 11 measured ones by 0.06 mm/s on average, of a range of 1.9."}, "notes": ["The parameters are for atoms at rest. Velocities are for the γ ray of 89.4 keV. The coupling is eQVzz, for the excited level's tabulated quadrupole moment Q of +231 mb (Stone, IAEA, INDC(NDS)-0833, 2021). A site's number counts its element's sites in the structure's order.", "The hyperfine field rests on the calculated magnetic order, leaves out its orbital and dipolar parts, which can be as large, and isn't given as a value. In our tests on two oxides, with parallel spins, it was 0.9 and 2.9 times the measured one.", "The isomer shift is against Ru metal, from the density at the nucleus by a straight line that is fitted to the measured shifts of 11 sites. Four of those are complex ions, which we calculated in salts of our own choice. We haven't compared this nucleus's calculated couplings with measured ones.", "Spin–orbit coupling is left out, which can move the gradients at and beside Ta. In our tests it moved some heavy elements' by next to nothing, and Bi's in Bi₂Se₃ by over half.", "The gradients are those of the magnetic state, whose order, uneven filling of the orbitals or slight distortion can give a site a gradient or an asymmetry that the structure's symmetry forbids.", "The gradient at Ru depends on how its open d shell is filled, which spin–orbit coupling, left out here, can change. In our tests on four salts of Fe with nearly degenerate d orbitals, the splittings were mostly 1.6 to 3 times too large.", "The remaining notes are on the crystal's structure and ground state.", "The magnetic orders were compared without spin–orbit coupling, which is strong on Ru, and can change which is lowest.", "r²SCAN can choose the wrong magnetic order, or give one to a crystal that really has none."], "caution": "The crystal's structure or ground state is in some doubt; see the notes after the results.", "structure": {"cell": {"a": 5.929, "c": 14.713}, "sites": [["Ba", "1a", 0, 0, 0], ["Ba", "1a", 0, 0, 0.4952], ["Ba", "1b", "1/3", "2/3", 0.1462], ["Ba", "1b", "1/3", "2/3", 0.8367], ["Ba", "1c", "2/3", "1/3", 0.3378], ["Ba", "1c", "2/3", "1/3", 0.64], ["Ca", "1a", 0, 0, 0.2488], ["Ca", "1a", 0, 0, 0.7458], ["Ru", "1b", "1/3", "2/3", 0.4065], ["Ru", "1b", "1/3", "2/3", 0.5884], ["Ru", "1c", "2/3", "1/3", 0.0931], ["Ta", "1c", "2/3", "1/3", 0.903], ["O", "3d", 0.1775, 0.8225, 0.3398], ["O", "3d", 0.1787, 0.8213, 0.6575], ["O", "3d", 0.4843, 0.5157, 0.4982], ["O", "3d", 0.517, 0.483, 1.0018], ["O", "3d", 0.8218, 0.1782, 0.1614], ["O", "3d", 0.8272, 0.1728, 0.8403]], "relaxed_in": "r²SCAN", "starting_structure": "a calculated one from the Materials Project"}, "values": {"sites": {"Ru1": {"isomer_shift_mm_per_s": 0.09, "quadrupole_coupling_mm_per_s": -0.01, "Vzz_1e21_V_per_m2": -0.136, "asymmetry": 0.27, "Vzz_axis": "at 46° to its shortest bond (to O)", "contact_hyperfine_field_T": null}, "Ru2": {"isomer_shift_mm_per_s": 0.09, "quadrupole_coupling_mm_per_s": -0.04, "Vzz_1e21_V_per_m2": -0.47, "asymmetry": 0.02, "Vzz_axis": "at 53° to its shortest bond (to O)", "contact_hyperfine_field_T": null}, "Ru3": {"isomer_shift_mm_per_s": 0.09, "quadrupole_coupling_mm_per_s": -0.08, "Vzz_1e21_V_per_m2": -1.09, "asymmetry": 0.04, "Vzz_axis": "along c", "contact_hyperfine_field_T": null}}, "mean_isomer_shift_mm_per_s": 0.09}, "ground_state": {"method": "r²SCAN", "program": "dft", "energy_above_hull_meV_per_atom": 10, "magnetic_order": "antiferromagnetic"}, "notes_on_the_results": {"notes": ["At Ru1 the calculation gives a contact hyperfine field of size 47.1 T.", "At Ru2 the calculation gives a contact hyperfine field of size 47.5 T.", "At Ru3 the calculation gives a contact hyperfine field of size 48.7 T.", "By Löwdin's projections, Ru1's d orbitals hold 6.02 electrons, and dxy + dx²−y² − (dxz + dyz)/2 − dz² is −0.01, with z along the axis of Vzz; Ru2's d orbitals hold 6.01 electrons, and dxy + dx²−y² − (dxz + dyz)/2 − dz² is 0.00, with z along the axis of Vzz; Ru3's d orbitals hold 6.01 electrons, and dxy + dx²−y² − (dxz + dyz)/2 − dz² is −0.01, with z along the axis of Vzz. These counts move charge from anions to cations, so they compare only between sites with like neighbours, and to about 0.03 electron. A positive imbalance makes Vzz more positive, but uneven p orbitals, which aren't counted, often outweigh it.", "The remaining notes are on the crystal's structure and ground state.", "Without a U, the gap in r²SCAN of a compound with moments on an open d shell can be several times too narrow."]}, "run_times": {"this_property": ["r²SCAN single point with electric field gradients (60 atoms, 96 k-points, spin-polarised): 9.7 min on 16 vCPUs (AMD EPYC).", "r²SCAN single point (60 atoms, 96 k-points, spin-polarised): 9.6 min on 16 vCPUs (AMD EPYC).", "Together these used 5.1 vCPU-hours."]}}